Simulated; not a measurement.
{"film": "amorphous InGaZnO₄ (cooled at 270 K/ps)", "defect": "one added H", "method": "Plane-wave PAW DFT in VASP 6.6.1, with the potentials In_d, Ga_d_GW, Zn, O and H, at 450 eV, in a periodic amorphous cell of about 72 metal atoms, made self-consistent at the one k-point (¼, ¼, ¼). Each run begins with a rough one in PBEsol, which in a charged cell gives a BRMIX warning, as it starts from neutral atoms. Every run is a single point at a structure that r²SCAN relaxed in our DFT code, in a cell that a learned potential had quenched. A defect's structure is a minimum from a search about one site. It needn't be the lowest there, nor its charge the stable one. The cell has one defect for about 100 O, and a uniform background cancels any charge. Its O are matched to the perfect film's by the least movement, which also names any vacant site, and a distance from the defect is from the nearest of that site and its H. The O K edge is the absorption of X-rays by one O's 1s electron, in the dipole approximation, as the mean of three polarisations. The cell is made self-consistent, without spin, with a whole 1s electron or half of one taken from that O and from the cell, in the meta-GGA r²SCAN or LAK. With that density held, the empty levels are found at four special k-points. A line's energy is its level, plus the cost in total energy of the whole hole in the same functional, plus one constant for each method, which puts crystalline ZnO's highest peak at 537.6 eV, the median of seven published spectra, which span 1.1 eV. Lines are Gaussians, 1 eV wide at half height, and there are no vibrations or excitations of a second electron. Everything is for 528 to 548 eV. The edge is where the cross-section first reaches 0.25 Mb, the mean energy is weighted by it, and a peak is a maximum that stands out by 3% of the highest. An initial-state shift is the depth of r²SCAN's 1s level with no hole, less the mean in the perfect cell. For that, the levels of the half of the atoms that lie furthest from the defect are aligned with the perfect cell's. The O is the hydroxyl's, or at a vacancy the one within 4 Å whose level the vacancy changes most, up or down. It's compared with the O at the same site of the perfect film. A film's spectrum would be the mean over all its O. The initial-state shifts aren't corrected for the charged defect's periodic images or background. In, Ga and Zn count as bonded to O within 2.65, 2.35 and 2.5 Å, and to H within 2.45, 2.2 and 2.25, and H to O within 1.3.", "film's_making": "The film is modelled by 8 cubic, periodic and stoichiometric cells of 168 atoms, with no surface and no hydrogen of their own. A learned potential cooled each from a melt, at 270 K/ps from 1,900 to 700 K, at no pressure. r²SCAN relaxed the cells to zero pressure, though a cube keeps a shear stress of about 1 GPa, and aged them: it put a vacancy (neutral, and +2) or a proton at each O, or a hydride beside each metal atom, relaxed, undid that and relaxed again, and kept any form that was over 0.04 eV lower with no O–O or metal–metal bond. A wider search can still find lower ones. A sputtered or ALD film isn't made so, and its structure may differ.", "known_errors": "At three sites in r²SCAN with a whole hole, a 3×3×3 mesh in place of the four k-points changed the cross-section by 1% on average, and moved the edge and peaks by at most 0.1 eV, though a faint peak can come or go. No larger cell was tried, and no second code has repeated a spectrum.", "lab_check": "Six measured peaks of crystalline β-Ga₂O₃, In₂O₃ and Mg(OH)₂ were compared with our nearest ones. On the scale that we had fixed beforehand, from the highest peaks of ZnO and MgO, r²SCAN's with a whole hole were 1.0 eV off on average, or 30% of the peaks' spacing, which misses our bar of 15%. That matched different peaks of MgO, so after seeing the spectra we set the scale here on ZnO alone. On it the miss is 0.5 eV (15%) with a whole hole in either functional, which is no fresh test. Half a hole does as well on the oxides, but gives no separate first peak in the hydroxide. The heights weren't checked, and we found no measured spectrum of a film like these or of a defect.", "series": "O K edges: added H atoms in amorphous InGaZnO₄ (cooled at 270 K/ps)", "cell": {"name": "cell 6, site 118", "atoms_with_no_defect": "In24 Ga24 Zn24 O96", "side_Å": 12.91, "film's_density_g/cm³": 5.75}, "charge": "+1", "hydrogen_is": "a hydroxyl", "atoms_within_4_Å_of_the_defect_or_described_below,_by_their_numbers_in_this_cell,_xyz_in_Å": "H 168: 0.00 0.00 0.00; O 82: 0.42 -0.85 -0.19; Zn 70: 0.80 -2.04 1.42; Zn 66: -0.75 -2.19 -1.24; O 118: -2.12 0.17 1.55; Zn 61: -0.88 1.52 -2.09; O 114: 0.22 0.23 -2.83; In 10: 1.70 -1.06 -2.13; O 147: -1.78 2.32 -0.58; Ga 27: -1.02 -0.14 2.97; O 90: 0.62 -0.95 3.00; O 138: 2.08 2.39 0.81; O 112: -2.54 -1.75 -1.48; O 79: -0.10 -3.44 0.17; Ga 40: 3.24 1.16 -0.01; In 17: -1.92 2.39 1.59; O 120: 3.20 -0.07 1.32; O 127: -0.46 1.66 3.01; O 84: 3.13 0.39 -1.65; In 19: -3.43 -1.15 0.48; In 1: 1.65 1.83 2.77; O 75: 2.68 -2.49 -0.97; O 128: 0.41 -2.73 -2.75; O 91: -2.84 0.85 -2.68", "O": "atom 82", "is": "a hydroxyl's O", "neighbours_(and_how_many_O_each_metal_has)": "Zn at 2.03 Å (4 O), Zn at 2.07 Å (4 O), In at 2.33 Å (6 O); H at 0.965 Å", "from_the_defect_Å": 0.97, "in_the_perfect_film": "Zn at 1.93 Å (4 O), Zn at 1.94 Å (3 O), Zn at 1.98 Å (4 O), In at 2.34 Å (6 O)", "moved_from_there_Å": 0.05, "initial-state_shift_in_r²SCAN_eV": 0.87, "of_which_the_change_from_the_perfect_film_eV": 0.92, "absorption_in_the_perfect_film": {"cross-section_in_Mb_at_every_0.5_eV_from_528_eV": {"r²SCAN, whole hole": "0.00 0.00 0.00 0.00 0.00 0.01 0.05 0.13 0.26 0.41 0.64 0.89 1.05 1.17 1.14 0.88 0.75 0.81 0.85 0.75 0.55 0.43 0.42 0.43 0.43 0.44 0.46 0.44 0.43 0.48 0.47 0.40 0.33 0.32 0.32 0.39 0.46 0.48 0.47 0.46 0.43", "r²SCAN, half a hole": "0.00 0.00 0.00 0.00 0.01 0.05 0.11 0.19 0.26 0.40 0.59 0.76 0.92 1.18 1.23 1.01 0.99 1.08 1.15 0.97 0.70 0.59 0.55 0.53 0.53 0.57 0.54 0.51 0.56 0.59 0.51 0.40 0.37 0.36 0.40 0.49 0.54 0.56 0.56 0.50 0.45", "LAK, whole hole": "0.00 0.00 0.00 0.00 0.00 0.02 0.06 0.16 0.29 0.46 0.70 0.88 1.00 1.12 1.08 0.85 0.75 0.79 0.81 0.70 0.51 0.41 0.41 0.41 0.42 0.43 0.44 0.41 0.41 0.46 0.46 0.39 0.31 0.30 0.32 0.38 0.45 0.46 0.45 0.44 0.41"}, "peaks_in_eV_(and_Mb)": {"r²SCAN, whole hole": "534.7 (1.19), 536.9 (0.85), 541.0 (0.46), 542.7 (0.49), 546.3 (0.48)", "r²SCAN, half a hole": "534.8 (1.27), 536.9 (1.15), 540.6 (0.57), 542.4 (0.59), 546.8 (0.56)", "LAK, whole hole": "534.7 (1.13), 536.8 (0.81), 541.0 (0.44), 542.8 (0.47), 546.3 (0.47)"}, "edge_eV": {"r²SCAN, whole hole": 531.96, "r²SCAN, half a hole": 531.93, "LAK, whole hole": 531.84}, "mean_energy_eV": {"r²SCAN, whole hole": 538.66, "r²SCAN, half a hole": 538.82, "LAK, whole hole": 538.58}}, "absorption_with_the_defect": {"cross-section_in_Mb_at_every_0.5_eV_from_528_eV": {"r²SCAN, whole hole": "0.00 0.00 0.00 0.00 0.00 0.00 0.00 0.00 0.03 0.09 0.20 0.37 0.61 0.90 1.14 1.23 1.20 1.11 0.97 0.87 0.82 0.77 0.65 0.56 0.55 0.57 0.60 0.61 0.57 0.52 0.51 0.48 0.46 0.51 0.52 0.43 0.38 0.40 0.41 0.41 0.38", "r²SCAN, half a hole": "0.00 0.00 0.00 0.00 0.00 0.00 0.00 0.01 0.02 0.06 0.12 0.18 0.27 0.48 0.78 1.00 1.11 1.16 1.06 1.04 1.12 1.05 0.86 0.76 0.70 0.69 0.70 0.75 0.74 0.68 0.61 0.57 0.62 0.66 0.57 0.48 0.47 0.50 0.52 0.49 0.46", "LAK, whole hole": "0.00 0.00 0.00 0.00 0.00 0.00 0.00 0.01 0.04 0.15 0.27 0.46 0.69 0.89 1.03 1.10 1.13 1.14 1.03 0.87 0.77 0.73 0.63 0.53 0.51 0.55 0.58 0.59 0.55 0.50 0.49 0.47 0.45 0.48 0.51 0.44 0.37 0.38 0.40 0.40 0.37"}, "peaks_in_eV_(and_Mb)": {"r²SCAN, whole hole": "535.6 (1.23), 541.3 (0.61), 544.8 (0.52)", "r²SCAN, half a hole": "536.4 (1.16), 538.1 (1.13), 541.7 (0.75), 544.4 (0.66), 547.0 (0.52)", "LAK, whole hole": "536.3 (1.14), 541.2 (0.59), 544.9 (0.51)"}, "edge_eV": {"r²SCAN, whole hole": 533.18, "r²SCAN, half a hole": 533.92, "LAK, whole hole": 532.92}, "mean_energy_eV": {"r²SCAN, whole hole": 539.33, "r²SCAN, half a hole": 540.04, "LAK, whole hole": 539.24}}, "change_from_the_perfect_film_eV": {"edge": {"r²SCAN, whole hole": 1.22, "r²SCAN, half a hole": 1.99, "LAK, whole hole": 1.08}, "mean energy": {"r²SCAN, whole hole": 0.68, "r²SCAN, half a hole": 1.22, "LAK, whole hole": 0.67}}, "run_times": ["r²SCAN ground state, with core levels and field gradients, in VASP, 2 runs (168 to 169 atoms): 594 to 670 s each on 16 vCPUs (Intel Xeon).", "r²SCAN single point with a core hole, and its absorption at that density, in VASP, 2 runs (168 to 169 atoms): 2,015 to 2,031 s each on 16 vCPUs (Intel Xeon).", "r²SCAN single point with half a core hole, and its absorption at that density, in VASP, 2 runs (168 to 169 atoms): 1,520 to 1,750 s each on 16 vCPUs (AMD EPYC, Intel Xeon).", "LAK single point with a core hole, and its absorption at that density, in VASP, 2 runs (168 to 169 atoms): 2,487 to 4,677 s each on 16 vCPUs (AMD EPYC).", "LAK ground state, with core levels and field gradients, in VASP, 2 runs (168 to 169 atoms): 645 to 710 s each on 16 vCPUs (Intel Xeon)."]}